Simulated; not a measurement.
{"formula": "PrAsTe", "space_group": "Pnma", "property": "orbital make-up of the electronic states", "method": {"name": "r²SCAN+rVV10, with Löwdin's projections of the states", "program": "our DFT code", "known_error": "In our tests on 61 crystals, our DFT code and VASP agreed within 0.05 eV on a centre and 1 point on a share nine times in ten, but another choice of orbitals often changes a share by 10 to 60% of itself, and typically moves a centre by 0.1 eV, or by 0.3 for an early metal's d and 0.7 for a metal's p."}, "notes": ["Our DFT code projects the states on free atoms' orbitals, made orthogonal by Löwdin's method, and our own script averages over energy, so counts and shares are approximate.", "A shell's centre is the mean energy of the middle 80% of its filled states, over all its element's atoms, and its marks are the means around their 10% and 90% points. Its count includes its share of the bonds, so a formally empty shell has one too.", "Energies are from the valence-band top, and states are counted down to −17 eV. A shell may have gaps between its marks, so its centre is a mean and needn't be a level. Weight in a distant band can pull a mark far out, and the centre too.", "The shares of the highest filled and the lowest empty state are means over any states that are degenerate with them. Those within 0.3 eV can differ, since a flatter band nearby can outweigh that state.", "The rest of the states lies in shells that aren't named, such as most elements' outer s, or in no orbital, as between the atoms. Most metals' empty p shells aren't projected on, so their neighbours' counts and shares take in part of that weight.", "The d shell of Pr is wide enough to take in part of the neighbours' states, so its weight in the filled states can be too high.", "These states are calculated without spin–orbit coupling, which would split Te 5p.", "The remaining notes are on the crystal's structure and ground state.", "Pr is calculated as trivalent, with its 4f electrons held in the core, so their moment and levels are left out. Its PAW file is pslibrary's, regenerated with an added f projector that was set by agreement with VASP.", "Without spin–orbit coupling, a narrow gap in r²SCAN+rVV10 of a compound of Sb, Te, Hg or Tl can be too wide as well as too narrow.", "The ground state's values with spin–orbit coupling are our DFT code's without it, plus the changes that VASP finds in r²SCAN, since our DFT code can't add it with our PAW files that hold 4f electrons in the core."], "caution": "The crystal's structure or ground state is in some doubt; see the notes after the results.", "structure": {"cell": {"a": 7.792, "b": 4.141, "c": 10.254}, "sites": [["Pr", "4c", 0.2258, 0.25, 0.1579], ["As", "4c", 0.0908, 0.25, 0.4617], ["Te", "4c", 0.0904, 0.25, 0.8516]], "relaxed_in": "r²SCAN+rVV10", "starting_structure": "a measured one from the Crystallography Open Database"}, "values": {"filled_shells": {"Pr 5d": {"electrons_per_atom": 2.1, "centre_eV": null, "lower_mark_eV": null, "upper_mark_eV": -1.1}, "As 4s": {"electrons_per_atom": 1.7, "centre_eV": -10.55, "lower_mark_eV": -12.6, "upper_mark_eV": -6.0}, "As 4p": {"electrons_per_atom": 3.4, "centre_eV": -2.78, "lower_mark_eV": -6.0, "upper_mark_eV": -1.0}, "Te 5s": {"electrons_per_atom": 1.7, "centre_eV": -10.96, "lower_mark_eV": -11.3, "upper_mark_eV": -10.0}, "Te 5p": {"electrons_per_atom": 4.4, "centre_eV": -2.51, "lower_mark_eV": -4.2, "upper_mark_eV": -1.2}}, "shares_within_0.3_eV_of_the_valence_band_top_percent": {"As 4p": 46, "Te 5p": 34, "Pr 5d": 10, "As 4s": 5, "Te 5s": 2, "the rest": 4}, "shares_within_0.3_eV_of_the_conduction_band_bottom_percent": {"Pr 5d": 42, "As 4p": 34, "Te 5p": 12, "As 4s": 4, "Te 5s": 2, "the rest": 7}, "shares_of_the_highest_filled_state_percent": {"As 4p": 45, "Te 5p": 40, "As 4s": 5, "Pr 5d": 5, "Te 5s": 2, "the rest": 5}, "shares_of_the_lowest_empty_state_percent": {"As 4p": 44, "Pr 5d": 32, "As 4s": 8, "Te 5p": 7, "Te 5s": 1, "the rest": 7}}, "ground_state": {"method": "r²SCAN+rVV10", "program": "our DFT code", "energy_above_hull_meV_per_atom": 0, "magnetic_order_without_4f_moments": "none"}, "notes_on_the_results": {"notes": ["Part of Pr 5d lies far down, among the s bands, which pull its lower mark down to −9.3 eV, and can pull its centre too, which comes out at −2.93 eV, so neither is given as a value.", "The remaining notes are on the crystal's structure and ground state.", "Learned potentials relaxed some other structures of this formula and put them higher, and DFT didn't calculate them, so one may still be lower.", "The ground state's band edges weren't searched for again with spin–orbit coupling, so its gap with that may be too wide."]}, "run_times": {"this_property": ["Our DFT code, r²SCAN+rVV10 single point with density of states (12 atoms, 84 k-points, 588-point k-mesh for the density of states): 37 s on 16 vCPUs (AMD EPYC)."]}}